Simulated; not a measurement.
{"step": "CH3CH2CH3* → CH3CH2CH2* + H*", "face": "Cu(111)", "about": "Part of a network of reactions for the thermal atomic layer deposition of Cu on itself. The slab was cut from the crystal at rev-vdW-DF2's lattice (a = 3.608 Å), and is 6.2 Å thick, with its lowest 50% of atoms held. In rev-vdW-DF2's tests of this slab with Cl, CO and an adatom, a finer k-mesh than the energies' moved an energy of adsorption by up to 0.02 eV (1.4%), a wider cell (where the site was the same) by 0.03 eV (2.2%), and more held layers by 0.04 eV (3.0%), where the percentages are of those energies' mean size.", "method": "Plane-wave PAW DFT in our DFT code. rev-vdW-DF2 made the structures and vibrations, from starts that learned potentials proposed, and r²SCAN+rVV10, optB88-vdW and RPBE are single points on those structures. optB88-vdW is close kin to rev-vdW-DF2, so their agreement shows little, and RPBE has no dispersion, so it binds large fragments too weakly. A star marks what is adsorbed. Each fragment is alone in its cell on a clean face, where a film that grows is crowded and rough. Energies are electronic, with no zero-point energy unless they say so. The slab is Cu64, with its lowest 32 atoms held, in a cell of 0.90 nm² by 25 Å, with a dipole correction. Its k-mesh is 2×2 shifted for structures and 4×4 shifted for energies, which are extrapolated from a Gaussian smearing of 0.2 eV. Each energy had a search for lower electronic states. rev-vdW-DF2's also tested for a magnet, and the other methods have spin only where it found one. Wavenumbers are with the slab held still, so by the reduced mass the stretch of a bond to one of its atoms is too low, by up to about half where that atom is much the lighter. Reactants and products are each at their lowest found, and apart, from runs that aren't among those timed here. Free molecules and solids were relaxed in rev-vdW-DF2 too, in cells and meshes of their own, and each method has one cutoff for them and the slab. Atoms count as bonded within 1.22 times the sum of their covalent radii plus 0.1 Å, and hollows of different stacking aren't told apart.", "search": "The learned potential PET-MAD began 18 scans and 40 guesses with the bonds half made, and refined the lowest, which it also tried at 24 other places. Another learned potential climbed from 32 copies of the lowest tops. DFT tried 4 of the lowest paths, and a lower one may exist. Moves between sites and conformers are taken to be faster than the step. One calculator jumped between all these structures, which is the likely cause of any warning on its trajectory's energy.", "known_errors": ["Against 15 barriers of small molecules on Ru, Rh, Ir and NiAl, derived from measurements (three are those of functionals that match molecular beams, one of them RPBE), the mean absolute error was 0.41 eV (46% of the mean size) in rev-vdW-DF2, 0.50 (55%) in r²SCAN+rVV10, 0.35 (39%) in optB88-vdW and 0.16 (18%) in RPBE. On average rev-vdW-DF2 put the 7 from the gas 0.56 eV (77%) too low, the 5 splittings on the surface 0.29 eV (31%) too low and the 3 recombinations 0.28 eV (22%) too high. In rev-vdW-DF2, 29 differences between them of over 0.2 eV (0.87 on average) were 58% off, and 86% had the right sign. So rev-vdW-DF2 missed our pass mark (0.2 eV and 25%, with differences under 50% off and 85% right in sign). RPBE met it. Trends between faces are barely tested. No measured case had a halogen, a precursor or a large ligand, or was on Mo or a silicide.", "A random 162 steps were searched again on PET-MAD alone, about three times as hard and from another seed. In rev-vdW-DF2 its top was over 0.1 eV lower (about 14% of a typical barrier) in 24, and that much higher in 11. Only 10 of the lower ones were converged saddles that lead to the products, and those were at most 0.5 eV lower.", "As a test of the program alone, VASP made r²SCAN+rVV10 single points on the same structures for 1099 steps of smaller fragments without spin. Its barriers differed from our DFT code's by a mean 0.004 eV (0.6% of their mean size), and by at most 0.03."], "outcome": "The top is a saddle that was converged on DFT's forces, with a negative curvature along its mode. DFT relaxations from its two sides gave the structures before and after it. Those could stop at 0.05 eV/Å, so either may be a shelf and no true minimum.", "top_above_the_reactants_eV": {"rev-vdW-DF2": 1.49, "r²SCAN+rVV10": 1.42, "optB88-vdW": 1.58, "RPBE": 1.8, "range": "0.38 eV, 24% of their mean size (0.16 eV without RPBE)"}, "top_above_the_free_molecule_eV": {"rev-vdW-DF2": 1.19, "r²SCAN+rVV10": 1.02, "optB88-vdW": 1.2, "RPBE": 2.03, "range": "1.01 eV, 74% of their mean size (0.18 eV without RPBE)", "signs": "agree"}, "reaction_energy_eV": {"rev-vdW-DF2": 0.94, "r²SCAN+rVV10": 0.73, "optB88-vdW": 1.04, "RPBE": 1.22, "range": "0.49 eV, 50% of their mean size (0.31 eV without RPBE)", "signs": "agree"}, "rates": {"about": "By transition-state theory, at kT/h over the highest in free energy of the top and the two sides, with no tunnelling, diffusion or count of equivalent paths. Where two fragments meet, a constant is per site, and is to be multiplied by both coverages. The adsorbate's atoms vibrate harmonically on a rigid slab, with imaginary modes and those under 50 cm⁻¹ raised to that, which understates the entropy of what is loosely bound.", "°C": [200, 300, 400], "forward": {"rev-vdW-DF2_zero_point_change_to_the_top_eV": -0.17, "rev-vdW-DF2_prefactor_over_the_top_at_300_°C_per_s": "4.1e+11", "log10_rate_constant_per_s": {"rev-vdW-DF2": [-2.5, 0.0, 1.8], "r²SCAN+rVV10": [-1.7, 0.6, 2.3], "optB88-vdW": [-3.4, -0.8, 1.1], "RPBE": [-5.7, -2.7, -0.5], "range": [4.0, 3.3, 2.8], "range_without_RPBE": [1.7, 1.4, 1.2]}}, "backward": {"rev-vdW-DF2_zero_point_change_to_the_top_eV": -0.03, "rev-vdW-DF2_prefactor_over_the_top_at_300_°C_per_s": "5.5e+12", "log10_rate_constant_per_s": {"rev-vdW-DF2": [7.0, 8.1, 8.8], "r²SCAN+rVV10": [5.5, 6.8, 7.8], "optB88-vdW": [7.2, 8.2, 8.9], "RPBE": [6.7, 7.8, 8.6], "range": [1.7, 1.4, 1.1], "range_without_RPBE": [1.7, 1.4, 1.1]}}, "from_the_gas": {"about": "Of an ideal gas that is trapped at every collision, and then either leaves or takes this step, on 15 sites a nm².", "collisions_per_site_and_s_at_10_Pa": [12000.0, 11000.0, 10000.0], "log10_chance_per_collision": {"rev-vdW-DF2": [-14.6, -12.5, -11.0], "r²SCAN+rVV10": [-12.7, -11.0, -9.7], "optB88-vdW": [-14.6, -12.5, -11.0], "RPBE": [-23.5, -19.9, -17.3], "range": [10.8, 8.9, 7.6], "range_without_RPBE": [1.9, 1.5, 1.3]}}}, "in_rev-vdW-DF2": {"apart": {"CH3CH2CH3*": "no bond to the slab", "CH3CH2CH2*": "C to 2 Cu", "H*": "H to 3 Cu"}, "along_the_path": {"before": {"eV_against_the_top_on_the_structures_mesh": -1.43, "parting_C8–H9_Å": 1.11, "bonded": "no bond to the slab"}, "top": {"eV_against_the_top_on_the_structures_mesh": 0.0, "parting_C8–H9_Å": 1.84, "bonded": "C to 1 Cu; H to 2 Cu"}, "after": {"eV_against_the_top_on_the_structures_mesh": -0.51, "parting_C8–H9_Å": 4.11, "bonded": "C to 1 Cu; H to 3 Cu"}}, "at_the_top": {"bonds_to_the_slab_Å": {"C8–Cu(s)": [2.17], "H9–Cu(s)": [1.61, 1.85]}, "own_bonds_Å": {"C1–C5": 1.52, "C5–C8": 1.51}, "bader_charge_e": -0.18, "bader_charges_e": {"C1": 0.02, "C5": 0.06, "C8": -0.15}, "work_function_eV": {"clean": 5.02, "with_it": 4.38}, "d_band_centre_of_the_bonded_atoms_when_clean_eV": -2.44, "largest_move_of_a_slab_atom_Å": 0.2, "wavenumbers_cm-1": "723i 49 65 91 143 152 235 321 379 553 687 751 865 929 961 1040 1077 1154 1227 1308 1354 1358 1400 1401 1425 1437 2860 2875 2907 2965 2969 3009 3027", "structure_Å": "C1 0.00 0.00 3.35; H2 0.36 -0.43 2.40; H3 -0.33 -0.84 3.97; H4 0.86 0.48 3.85; C5 -1.13 0.99 3.12; H6 -1.98 0.50 2.62; H7 -1.52 1.33 4.11; C8 -0.74 2.24 2.36; H9 0.30 1.50 1.04; H10 0.20 2.70 2.71; H11 -1.53 3.01 2.35; Cu(s) -0.88 2.21 0.20; Cu(s) 0.42 -0.02 0.00"}}, "notes": ["In RPBE the reactant lies above the free molecule at this structure, so that method's rates here mean little.", "No barrier was sought between the gas and its adsorbed state."], "run_times": ["a search for a fragment's poses with the learned potential PET-MAD (75 atoms): 367 s on 16 vCPUs (AMD EPYC).", "a search for a step's saddles with the learned potential PET-MAD (75 atoms): 627 s on 16 vCPUs (AMD EPYC).", "rev-vdW-DF2 search for a saddle and its ends in our DFT code, with the learned potential PET-MAD choosing the steps, 2 runs (75 atoms): 939 to 1,107 s each on 16 vCPUs (AMD EPYC, Intel Xeon).", "rev-vdW-DF2 relaxation of a slab in our DFT code (64 atoms): 33 s on 16 vCPUs (AMD EPYC).", "rev-vdW-DF2 single point on a slab in our DFT code, with a search for lower electronic states, 3 runs (64 to 75 atoms): 22 to 457 s each on 16 vCPUs (AMD EPYC).", "r²SCAN+rVV10 single point on a slab in our DFT code, with a search for lower electronic states, 2 runs (64 to 75 atoms): 210 to 217 s each on 16 vCPUs (AMD EPYC).", "optB88-vdW single point on a slab in our DFT code, with a search for lower electronic states, 2 runs (64 to 75 atoms): 73 to 94 s each on 16 vCPUs (Intel Xeon).", "RPBE single point on a slab in our DFT code, with a search for lower electronic states, 2 runs (64 to 75 atoms): 50 to 72 s each on 16 vCPUs (AMD EPYC, Intel Xeon).", "searches for saddles and their ends with a learned potential, and not DFT (75 atoms): 22 s on one shared H100.", "rev-vdW-DF2 force constants of an adsorbate by finite differences in our DFT code, 2 runs (75 atoms): 1,550 to 1,835 s each on 16 vCPUs (Intel Xeon)."]}